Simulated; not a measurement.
{"formula": "Ba3(PSe4)(PO4)", "space_group": "P-1", "property": "band gap", "method": {"name": "HSE06, without phonons or spin–orbit coupling, but for the values that name the coupling", "program": "dft", "known_error": "In our tests on 150 semiconductors to which it gave 1 to 4 eV, HSE06 missed the measured gap by 0.3 eV on average, and was up to about 1 eV too narrow in ionic ones."}, "notes": ["Coordinates of k are in the reciprocal axes of the conventional cell."], "structure": {"cell": {"a": 6.839, "b": 7.162, "c": 12.752, "alpha": 82.31, "beta": 78.7, "gamma": 80.82}, "sites": [["Ba", "2i", 0.0406, 0.1849, 0.351], ["Ba", "2i", 0.2914, 0.729, 0.1129], ["Ba", "2i", 0.3534, 0.3171, 0.623], ["P", "2i", 0.1395, 0.6951, 0.3859], ["P", "2i", 0.3939, 0.8032, 0.8077], ["O", "2i", 0.0474, 0.1729, 0.5624], ["O", "2i", 0.0697, 0.5594, 0.321], ["O", "2i", 0.2542, 0.5946, 0.4745], ["O", "2i", 0.2799, 0.8202, 0.3055], ["Se", "2i", 0.1996, 0.0564, 0.8663], ["Se", "2i", 0.2461, 0.5466, 0.8578], ["Se", "2i", 0.3418, 0.2337, 0.1119], ["Se", "2i", 0.466, 0.837, 0.6306]], "relaxed_in": "r²SCAN", "starting_structure": "a calculated one from the Materials Project"}, "values": {"band_gap_eV": 2.34, "gap_type": "direct", "valence_top_at": "zone-boundary point k = (0.5, 0, 0)", "conduction_bottom_at": "zone-boundary point k = (0.5, 0, 0)", "least_direct_gap_eV": 2.34, "band_gap_with_spin_orbit_eV": 2.33}, "ground_state": {"method": "r²SCAN", "program": "dft", "energy_above_hull_meV_per_atom": 0, "band_gap_eV": 1.77, "magnetic_order": "none"}, "notes_on_the_results": {"notes": ["The valence bands are as high at the zone-boundary point k = (0.5, 0, 0.5), to within 0.01 eV.", "The gap with spin–orbit coupling is HSE06's, less the 0.01 eV that the coupling takes from the gap in r²SCAN on this structure."]}, "run_times": {"this_property": ["HSE06 single point with band energies (26 atoms, 18 k-points, bands at 1 k-point): 3.9 min on 32 vCPUs (AMD EPYC).", "r²SCAN+SOC single point with band energies (26 atoms, 24 k-points, with a search for the band edges): 29 min on 16 vCPUs (AMD EPYC).", "Together these used 9.8 vCPU-hours.", "Of these, the runs added for a study of the band edges with spin–orbit coupling used 7.7 vCPU-hours."]}}